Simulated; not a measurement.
{"formula": "PuAsOSe2", "space_group": "Pccm", "property": "magnetic ground state among collinear orders", "method": {"name": "r²SCAN", "program": "dft", "known_error": "On compounds of Ce, Yb and the actinides in our tests, it told rightly whether a magnet has a net moment or is an antiferromagnet in 29 of 41, and gave moments to 30 of 43 that have no magnetic order."}, "notes": ["The moments are spins alone, and a site's is that within a sphere whose radius is about 0.4 of its atom's shortest bond.", "A label such as O1 counts that element's sites, in the structure's order.", "The values with spin–orbit coupling rest on a further run, with no atom moved and the spins started along c. All the others leave it out. A small change in an actinide's spin doesn't show that the coupling matters little.", "The polarisation is averaged over about 0.1 eV.", "A partly filled 5f shell has several states in r²SCAN, and a calculation can end in one that is up to 0.1 eV per atom above the lowest, with another gap and another ranking of the magnetic orders. An order of the 5f electrons can distort a crystal far more here than it really does: in our tests it strained a cubic one by 3.5%.", "The moments on plutonium are the spins alone, without the orbital moment, which opposes the spin and is usually as large or larger. The real moments on plutonium, and their order, may be quite different, or they may vanish. With five 5f electrons plutonium's real moment is about 1 μB at most, and with six it is zero, so a larger spin here doesn't mean a larger real moment.", "r²SCAN puts the filled 5f levels of plutonium too high and the empty ones too low, which can close a gap, and then makes its magnetic order and spin polarisation unreliable.", "r²SCAN can give a metal moments that are too large, or that the real one lacks, and can choose the wrong order."], "caution": "Some of these results are doubtful; see the notes after them.", "values": {"magnetic_order": "ferromagnetic", "kind_of_order_is_decided_in_this_method": false, "net_moment_μB_per_formula_unit": 4.71, "magnetisation_T": 0.51, "site_moments_μB": {"Pu": 4.21, "O1": -0.05, "O2": -0.04, "Se1": -0.04}, "spin_polarisation_at_fermi_level_percent": 82, "with_spin_orbit": {"sizes_of_spin_moments_μB": {"Pu": 3.98}, "net_spin_moment_μB_per_formula_unit": 4.44}, "without_it_on_the_same_k_points": {"sizes_of_spin_moments_μB": {"Pu": 4.18}, "net_spin_moment_μB_per_formula_unit": 4.6}, "list_of_orders_from_another_structure_or_filling": [{"order": "spins opposed in 1/4 of the Pu–Pu pairs at 3.75 Å, half at 3.90 Å and 3/4 at 11.22 Å", "energy_meV_per_magnetic_atom": -71}, {"order": "spins opposed in half of the Pu–Pu pairs at 3.75 Å, half at 3.90 Å and half at 11.22 Å", "energy_meV_per_magnetic_atom": -53}, {"order": "spins opposed in none of the Pu–Pu pairs at 3.75 Å, none at 3.90 Å and all at 11.22 Å", "energy_meV_per_magnetic_atom": -0.4}, {"order": "parallel spins", "energy_meV_per_magnetic_atom": 0}, {"order": "spins opposed in all of the Pu–Pu pairs at 3.75 Å, none at 3.90 Å and all at 11.22 Å", "energy_meV_per_magnetic_atom": 141}]}, "structure": {"cell": {"a": 5.631, "b": 13.526, "c": 5.608}, "sites": [["Pu", "4q", 0.2491, 0.0917, 0], ["As", "4q", 0.2936, 0.6283, 0], ["O", "2e", 0, 0, 0.25], ["O", "2f", 0.5, 0, 0.25], ["Se", "4q", 0.2522, 0.8075, 0], ["Se", "4q", 0.2843, 0.381, 0]], "relaxed_in": "r²SCAN", "starting_structure": "a calculated one from the Alexandria database"}, "ground_state": {"method": "r²SCAN", "program": "dft", "energy_above_hull_meV_per_atom": 38}, "notes_on_the_results": {"notes": ["By their coarse meshes of k-points, the list's energies can be several meV off.", "The crystal's relaxation began in space group P4/nmm with 10 atoms in the primitive cell, and didn't keep that symmetry.", "The magnetic order is undecided, since an order that lay near or below parallel spins in rougher runs has no final run on this structure. The values are for the lowest that has one.", "This is the lowest state found from 11 collinear starts. The list's distances and energies, per Pu, are from rougher runs with fewer k-points, on the structure to which parallel spins first relaxed. With the two compared states relaxed and with the full k-points, the best other state lies 10.0 meV per Pu higher. The list leaves out further states, from +142 up.", "Parallel spins gain 178 meV per Pu on leaving the crystal's symmetry, under which the electrons share a degenerate level's orbitals equally. That comes from filling some of those orbitals rather than others, together with the distortion, and mostly from the filling if the atoms hardly move.", "Spin–orbit coupling, which the search of orders leaves out, splits an f shell's levels by itself, so the real crystal may gain nothing by distorting.", "Another order, which lay 0.4 meV per Pu below parallel spins in the rougher runs, has no final run on this state's structure. So their lead may be smaller.", "The list is from before parallel spins gained 178 meV per Pu, so its differences hold much of that gain, and aren't couplings of the spins."]}}